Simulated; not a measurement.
{"formula": "DySbI6", "space_group": "C2", "property": "relaxed structure and formation energy", "method": {"name": "r²SCAN+rVV10", "program": "our DFT code", "known_error": "On layered crystals in our tests, it missed measured formation enthalpies by 0.08 eV per atom and volumes by 1.9% on average. Its competing phases and elements may have used any of our builds. Put on one zero, their energies agreed within 0.13 meV per atom in nine of ten, but about one magnetic run in fifty ended in another state."}, "notes": ["The values with spin–orbit coupling rest on a further run, with no atom moved. All the others leave it out. In our tests on six compounds, our DFT code and VASP differed by 0.01 eV per atom on average in the coupling's effect on the formation energy.", "The hull is built from a list of measured and predicted phases of these elements, in the same method. Most of those were relaxed by a learned potential and then loosely by DFT, which in a few left the potential's cell as it was.", "A label such as I1 counts that element's sites, in the structure's order.", "Through its 6 I, Dy shares edges with 3 Sb. Through its 6 I, Sb shares edges with 3 Dy.", "Our list of phases has no other structure of this formula, so none was compared.", "Dy is calculated as trivalent, with its 4f electrons held in the core, so their moment and levels are left out. Its PAW file is pslibrary's, regenerated with an added f projector that was set by agreement with VASP.", "Holding 4f in the core leaves false steps in formation energy from one lanthanide to the next. The energy above the hull mostly cancels these steps. A frozen 4f shell overstates the lanthanides' contraction. In our r²SCAN tests against measured cells, insulators' volumes were typically 2% too large with Pr or Nd and 1 to 2% too small with Dy to Tm, against 0.5% too large with Y, La or Lu.", "The gap in r²SCAN+rVV10 is usually too narrow, but the 4f levels that are left out, above all Pr's and Tb's, can really lie inside a wide gap, and make the real one narrower still.", "With spin–orbit coupling a gap in r²SCAN+rVV10 is usually too narrow, so it needn't be nearer the real one than the gap without.", "Its values with spin–orbit coupling are our DFT code's without it, plus the changes that VASP finds in r²SCAN, since our DFT code can't add it with our PAW files that hold 4f electrons in the core."], "values": {"formation_energy_eV_per_atom": -0.989, "energy_above_hull_meV_per_atom": 3, "band_gap_eV": 2.61, "gap_is_direct": false, "least_direct_gap_eV": 2.7, "density_g_per_cm3": 5.17, "volume_Å3_per_atom": 42.0, "magnetic_order_without_4f_moments": "none", "formation_energy_with_spin_orbit_eV_per_atom": -0.969, "band_gap_with_spin_orbit_eV": 2.38, "least_direct_gap_with_spin_orbit_eV": 2.42, "dimensions_of_bonding": 2, "is_polar": true, "nearest_neighbours_Å": {"Dy–I": 3.02, "Sb–I": 3.02}, "neighbours": {"Dy": "6 I at 3.02 Å [DyI₆ octahedron]", "Sb": "6 I (4 at 3.02 and 2 at 3.03 Å) [SbI₆ octahedron]", "I1": "1 Dy at 3.02 Å and 1 Sb at 3.03 Å", "I2": "1 Sb at 3.02 Å and 1 Dy at 3.02 Å", "I3": "1 Dy at 3.02 Å and 1 Sb at 3.02 Å"}, "lowest_mixture_of_other_formulas": [{"formula": "DyI3", "space_group": "R-3", "share_of_atoms": 0.5, "formation_energy_eV_per_atom": -1.617, "structure_is_by_analogy": true}, {"formula": "SbI3", "space_group": "R-3", "share_of_atoms": 0.5, "formation_energy_eV_per_atom": -0.367, "structure_is_from": "the Materials Project"}], "energy_above_that_mixture_meV_per_atom": 3}, "structure": {"cell": {"a": 7.477, "b": 12.943, "c": 7.371, "beta": 109.62}, "sites": [["Dy", "2a", 0, 0, 0], ["Sb", "2a", 0, 0.6667, 0], ["I", "4c", 0.2418, 0.8341, 0.2547], ["I", "4c", 0.2474, 0.0031, 0.7495], ["I", "4c", 0.2481, 0.6635, 0.7498]], "relaxed_in": "r²SCAN+rVV10", "before_relaxation": {"source": "a calculated one from the Open Quantum Materials Database", "space_group": "C2", "cell": {"a": 7.644, "b": 13.285, "c": 7.624, "beta": 109.12}, "sites": [["Dy", "2a", 0, 0, 0], ["Sb", "2a", 0, 0.6677, 0], ["I", "4c", 0.2262, 0.834, 0.2474], ["I", "4c", 0.2468, 0.009, 0.7579], ["I", "4c", 0.2471, 0.6587, 0.758]]}}, "notes_on_the_results": {"notes": ["DFT reaches this structure both by itself and after a learned potential has taken the relaxation's first steps. No distortion of lower symmetry was looked for, except any that an order of spins or orbitals brings, so the crystal may be unstable against one.", "The strongest bonds, judged by their lengths, form layers, and the shortest contact between those is I–I at 4.24 Å.", "The formation energy is relative to hcp Dy (taken without spin, though weak 5d moments would lower that metal by about 20 meV per atom in r²SCAN with 4f frozen), rhombohedral Sb and solid I₂.", "No moments survive from a start with parallel spins.", "The band gap is indirect, from a point near k = (0.21, 0.21, 0.18) to the zone-boundary point k = (0.5, 0.5, −0.5). The least direct gap lies at a point near k = (0.23, 0, 0.3). Here k is in the reciprocal axes of the conventional cell.", "In VASP's r²SCAN, the gap with spin–orbit coupling is 2.40 eV, against 2.62 eV without it. Its band edges weren't searched for again with spin–orbit coupling, so its gap with that may be too wide."]}, "run_times": {"relaxation_and_ground_state": ["The learned potential PET-OMat, first guess at the structure, which DFT may not use (8 atoms): 12 s on 4 vCPUs (AMD EPYC).", "Our DFT code, r²SCAN+rVV10 single point, 2 runs (8 atoms, 3×3×3 k-mesh, spin-polarised): 61 to 70 s each on 4 vCPUs (Intel Xeon).", "Our DFT code, r²SCAN+rVV10 relaxation, 2 runs (8 atoms): 20 s (3×3×3 k-mesh, 8 steps) and 21 s (5×5×5 k-mesh, 5 steps) on 16 vCPUs (Intel Xeon).", "Our DFT code, r²SCAN+rVV10 relaxation, 3 runs (8 atoms, 3×3×3 k-mesh): from 18 s (2 steps) to 33 s (5 steps) on 4 vCPUs (Intel Xeon), summing to 75 s.", "Our DFT code, r²SCAN+rVV10 single point with band energies (8 atoms, 3×3×3 k-mesh, bands at 78 k-points): 8 s on 16 vCPUs (AMD EPYC).", "Our DFT code, r²SCAN+rVV10 single point with band energies, 2 runs (8 atoms, 3×3×3 k-mesh): 29 s (bands at 34 k-points) and 33 s (bands at 41 k-points) on 4 vCPUs (Intel Xeon)."]}}